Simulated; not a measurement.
{"formula": "CoPdB", "space_group": "Fdd2", "property": "relaxed structure and formation energy", "method": {"name": "r²SCAN", "program": "dft", "known_error": "On magnetic metals in our tests, it missed measured formation enthalpies by 0.08 eV per atom and volumes by 2% on average. Its competing phases and elements may have used any of our builds. Put on one zero, their energies agreed within 0.13 meV per atom in nine of ten, but about one magnetic run in fifty ended in another state."}, "notes": ["A learned potential took the relaxation's first steps, and DFT finished it. No distortion of lower symmetry was looked for, except any that an order of spins or orbitals brings, so the crystal may be unstable against one.", "The hull is built from a list of measured and predicted phases of these elements, in the same method. Most of those were relaxed by a learned potential and then loosely by DFT, which in a few left the potential's cell as it was.", "In our tests the cohesive energies of 22 transition metals missed by 0.4 eV per atom on average, and a compound carries its elements' errors in proportion.", "The states at the Fermi level are averaged over about 0.1 eV.", "Our list of phases has no other structure of this formula, so none was compared.", "r²SCAN puts the magnetic metals Cr, Fe and Co too low in energy beside many of their compounds, so one that has been made can seem unstable, most of all where that element is among its competing phases. In our tests, the formation energies of CoSb, Co₂P, Zr₂Co, HfCo₂, FeGe, FeSi and Cr₃Si lay about 0.1 to 0.2 eV per atom above measured ones, but those of Pt's alloys with Cr or Fe (CrPt₃, FePt, FePt₃ and Fe₃Pt) lay about as far below.", "r²SCAN can give a metal moments that are too large, or that the real one lacks, and can choose the wrong order."], "structure": {"cell": {"a": 8.426, "b": 9.675, "c": 6.282}, "sites": [["Co", "16b", 0.0186, 0.1274, 0], ["Pd", "16b", 0.0831, 0.121, 0.5809], ["B", "16b", 0.0649, 0.2329, 0.2713]], "relaxed_in": "r²SCAN", "before_relaxation": {"source": "a calculated one from the Alexandria database", "space_group": "Fdd2", "cell": {"a": 8.513, "b": 9.68, "c": 6.322}, "sites": [["Co", "16b", 0.0186, 0.1276, 0], ["Pd", "16b", 0.0854, 0.121, 0.5831], ["B", "16b", 0.064, 0.2327, 0.2714]]}}, "values": {"formation_energy_eV_per_atom": -0.102, "energy_above_hull_meV_per_atom": 144, "cohesive_energy_eV_per_atom": 5.11, "band_gap_eV": 0.0, "states_at_fermi_level_per_eV_per_atom": 0.49, "unenhanced_sommerfeld_coefficient_mJ_per_K2_per_mol_of_atoms": 1.15, "density_g_per_cm3": 9.14, "volume_Å3_per_atom": 10.67, "magnetic_order": "ferromagnetic", "kind_of_order_is_decided_in_this_method": true, "net_moment_μB_per_formula_unit": 0.6, "dimensions_of_bonding": 3, "is_polar": true, "nearest_neighbours_Å": {"Co–B": 1.99, "Pd–B": 2.23}, "neighbours": {"Co": "4 B at 1.99 to 2.09 Å, 3 Co (1 at 2.49 and 2 at 2.63 Å) and 5 Pd at 2.60 to 2.87 Å", "Pd": "3 B at 2.23 Å, 5 Co at 2.60 to 2.87 Å and 5 Pd (2 at 2.63, 1 at 2.73 and 2 at 2.97 Å)", "B": "4 Co at 1.99 to 2.09 Å and 3 Pd at 2.23 Å"}, "lowest_mixture_of_other_formulas": [{"formula": "CoB", "space_group": "Pnma", "share_of_atoms": 0.5, "formation_energy_eV_per_atom": -0.287, "structure_is_from": "the Materials Project"}, {"formula": "Pd4B", "space_group": "C2/c", "share_of_atoms": 0.417, "formation_energy_eV_per_atom": -0.246, "structure_is_from": "Alexandria"}, {"formula": "Co", "share_of_atoms": 0.083}], "energy_above_that_mixture_meV_per_atom": 144}, "notes_on_the_results": {"notes": ["The formation energy is relative to ferromagnetic fcc Co (lower in r²SCAN than its usual form), fcc Pd (ferromagnetic in r²SCAN, unlike the real metal; the moments lower that metal by about 10 meV per Pd atom) and α-rhombohedral B.", "The relaxed crystal is itself among the listed phases, one built by analogy with a form of IrPdB."]}, "run_times": {"relaxation_and_ground_state": ["The learned potential PET-OMat, first guess at the structure, which DFT may not use (12 atoms): 25 s on 4 vCPUs (Intel Xeon).", "r²SCAN single point, 2 runs (12 atoms): 22 s (360 k-points, light settings) and 27 s (72 k-points, spin-polarised) on 4 vCPUs (Intel Xeon).", "r²SCAN single point, 14 runs (spin-polarised): from 6 s (12 atoms, 384 k-points, light settings) to 4.7 min (24 atoms, 180 k-points, light settings) on 16 vCPUs, summing to 24 min.", "r²SCAN relaxation, 3 runs (spin-polarised): from 42 s (12 atoms, 7×7×7 k-mesh, 6 steps) to 1.7 min (24 atoms, 150 k-points, 4 steps) on 16 vCPUs, summing to 3.4 min.", "r²SCAN single point (12 atoms, 360 k-points, spin-polarised, light settings): 70 s on 16 vCPUs (Intel Xeon).", "r²SCAN single point with band energies (12 atoms, 720 k-points, bands at 343 k-points, spin-polarised): 63 s on 16 vCPUs (Intel Xeon).", "Together these used 7.9 vCPU-hours."]}}